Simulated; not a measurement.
{"formula": "Cu2Fe2Ge4O13", "space_group": "P2_1/m", "property": "altermagnetism and spin splitting", "method": {"name": "r²SCAN+U (U = 3 eV on Cu and 2.5 eV on Fe)", "program": "dft", "known_error": "Its classing of a given order agreed with a second analysis for all 137 antiferromagnets in our tests, so it is as sure as the calculated order and structure."}, "notes": ["In the calculated order, spins are opposed in all of the Cu–Cu pairs at 3.03 Å and in all of the Cu–Fe pairs at 3.08 Å. The real crystal's pattern can be another.", "The remaining notes are on the crystal's structure and ground state.", "In our tests on ten oxides and oxychlorides of divalent Cu, the gap in r²SCAN with a U missed measured ones by 0.4 eV on average, and was from 1.0 too narrow to 0.4 too wide.", "r²SCAN+U can choose the wrong magnetic order, or give one to a crystal that really has none.", "Where Cu is beyond divalent, the gap and the moments can be false: r²SCAN with a U gave both to LaCuO₃, whose films are paramagnetic metals (Wang et al., arXiv:2504.07369, 2025)."], "values": {"is_altermagnet": false, "largest_spin_moment_within_a_sphere_μB": 4.0, "best_other_order_less_best_altermagnet_meV_per_magnetic_atom": -14}, "measured": ["Measured: ordered moment 3.62 μB (monoclinic, antiferromagnetic state, for Fe, 1.5 K, neutron diffraction).", "Measured: ordered moment 3.62 μB (for Fe, at 1.5 K, by neutron diffraction, on a single crystal)."], "structure": {"cell": {"a": 4.879, "b": 8.535, "c": 12.128, "beta": 96.1}, "sites": [["Cu", "4f", 0.0435, 0.0034, 0.1255], ["Fe", "4f", 0.0477, 0.5615, 0.3759], ["Ge", "2e", 0.3938, 0.25, 0.4882], ["Ge", "2e", 0.507, 0.25, 0.7608], ["Ge", "2e", 0.5952, 0.25, 0.0053], ["Ge", "2e", 0.6636, 0.25, 0.2523], ["O", "2e", 0.2064, 0.25, 0.6683], ["O", "2e", 0.3544, 0.25, 0.8876], ["O", "2e", 0.4282, 0.25, 0.3468], ["O", "2e", 0.4345, 0.25, 0.1278], ["O", "2e", 0.7196, 0.25, 0.5648], ["O", "4f", 0.1332, 0.5798, 0.743], ["O", "4f", 0.203, 0.5819, 0.997], ["O", "4f", 0.2083, 0.0746, 0.4967], ["O", "4f", 0.2848, 0.5836, 0.2472]], "relaxed_in": "r²SCAN+U (U = 3 eV on Cu and 2.5 eV on Fe)", "starting_structure": "a measured one from the Crystallography Open Database"}, "ground_state": {"method": "r²SCAN+U", "program": "dft", "energy_above_hull_meV_per_atom": 27, "magnetic_order": "antiferromagnetic"}, "notes_on_the_results": {"notes": ["It isn't an altermagnet, since a translation takes one spin's atoms to the other's, which makes the two spins' bands the same at every k-point. Of the orders that were searched, the best altermagnet lies 14 meV per Cu or Fe atom higher. That compares the best order of each sort on the structure and k-points of the search's rougher runs, and so leaves out what each gains by relaxing."]}}